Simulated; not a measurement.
{"film": "amorphous In–Ga–Zn oxide (In:Ga:Zn = 4:2:3)", "defect": "one added H", "method": "Plane-wave PAW DFT in VASP 6.6.1, with the potentials In_d, Ga_d_GW, Zn, O and H, at 450 eV, in a periodic amorphous cell of about 72 metal atoms, made self-consistent at the one k-point (¼, ¼, ¼). Each run begins with a rough one in PBEsol, which in a charged cell gives a BRMIX warning, as it starts from neutral atoms. Every run is a single point at a structure that r²SCAN relaxed in our DFT code, in a cell that a learned potential had quenched. A defect's structure is a minimum from a search about one site. It needn't be the lowest there, nor its charge the stable one. The cell has one defect for about 100 O, and a uniform background cancels any charge. Its O are matched to the perfect film's by the least movement, which also names any vacant site, and a distance from the defect is from the nearest of that site and its H. r²SCAN and LAK are meta-GGAs, and HSE06 is a screened hybrid. A hyperfine coupling, as ESR or ENDOR sees it, is between the cell's one unpaired electron and a nucleus, with the atoms at rest, scalar relativity and no spin–orbit coupling. It has an isotropic (Fermi contact) part and a dipolar one, and its principal values include both. The core's polarisation is included for O, and left out for the metals. The nuclear g-factors are 5.586 for ¹H, −0.758 for ¹⁷O, 1.231 for ¹¹⁵In, 1.344 for ⁶⁹Ga and 0.350 for ⁶⁷Zn, from PySCF's table. An atom's spin is that within its own sphere, so the atoms' spins add up to less than one, and H's small sphere holds only about 37% of a neutral H atom's. The spread is the share of the atoms over which the spin lies, by the participation ratio of their spins' sizes. The pattern's standard deviation is that in field of all the ESR lines together, resolved splittings included, from the couplings of all the cell's In, Ga and H, taken as those isotopes, over all directions, at a g of 2 and in a much greater field. It isn't one line's width, and where one nucleus gives most of it, ESR may see separate lines. In, Ga and Zn count as bonded to O within 2.65, 2.35 and 2.5 Å, and to H within 2.45, 2.2 and 2.25, and H to O within 1.3. Sites with no such form, which can be most of them, give no value. Two sites that lead to one form count once, and a quantity is over those that have it in all its methods.", "film's_making": "The film is modelled by 6 cubic, periodic and stoichiometric cells of 168 atoms, with no surface and no hydrogen of their own. A learned potential cooled each from a melt, at 10 K/ps from 1,900 to 700 K, at no pressure. 2 more of this film's cells were dropped for beginning to crystallise. r²SCAN relaxed the cells to zero pressure, though a cube keeps a shear stress of about 1 GPa, and aged them: it put a vacancy (neutral, and +2) or a proton at each O, or a hydride beside each metal atom, relaxed, undid that and relaxed again, and kept any form that was over 0.04 eV lower with no O–O or metal–metal bond. A wider search can still find lower ones. A sputtered or ALD film isn't made so, and its structure may differ.", "known_errors": "Such a form is almost never the stable one, and many sites have none. Of about 2,100, 99% lay over the mean of the two neighbouring charges in HSE06, and a neutral H atom by 1.7 to 3.2 eV. In eight small radicals in r²SCAN, each element's largest principal values were on average within 3% of those of PySCF with all electrons. In another, whose spin lies in a p orbital of O, r²SCAN's isotropic part there was 50% too large, and HSE06's 4%. At a Zn with spin in its d shell, the core's term that is left out can exceed the isotropic coupling. In six defects' cells in r²SCAN, four k-points moved the largest isotropic coupling by at most 3%, though in three the gap closed, so a larger cell, which wasn't tried, might not hold the electron so. LAK's and HSE06's values are at r²SCAN's structure, and would differ at their own. No second code has repeated a film.", "lab_check": "Against the largest principal values at ten nuclei, of interstitial Zn in ZnSe, H in CaF₂, muonium in MgO and the radicals ZnH, GaO and InO, HSE06's median miss was 5%, with eight within 30%, which passes our bars of 15% and three quarters. r²SCAN's was 5%, and LAK's 6%. But the only Ga and In among them, in GaO and InO, were 46 and 68% too small in HSE06, 30 and 44% in r²SCAN, and 10 and 12% in LAK. We found no measured coupling of a vacancy, or in a film.", "summary_of": "Hyperfine couplings", "density_g/cm³": 6.04, "cells": 2, "the standard deviation of the whole ESR pattern at charge 0 (with a neutral H atom or a hole on O), in mT": {"values": 4, "how_many_of_those_are_of_a_form_that": {"relaxes to another structure in HSE06, and ionises": 3}, "mean": {"r²SCAN": 20.7, "LAK": 20.4, "HSE06": 21.9}, "standard_deviation": {"r²SCAN": 3.7, "LAK": 4.0, "HSE06": 2.9}, "least": {"r²SCAN": 16.9, "LAK": 15.7, "HSE06": 19.6}, "most": {"r²SCAN": 25.8, "LAK": 25.5, "HSE06": 26.0}}, "¹H's isotropic coupling at an H that isn't a hydroxyl's at charge 0 (with a neutral H atom or a hole on O), in MHz": {"values": 4, "how_many_of_those_are_of_a_form_that": {"relaxes to another structure in HSE06, and ionises": 3}, "mean": {"r²SCAN": 845, "LAK": 840, "HSE06": 905}, "standard_deviation": {"r²SCAN": 177, "LAK": 194, "HSE06": 149}, "least": {"r²SCAN": 595, "LAK": 568, "HSE06": 691}, "most": {"r²SCAN": 996, "LAK": 1002, "HSE06": 1035}}}